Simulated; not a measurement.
{"formula": "SrAc2H4S2", "space_group": "I4/mmm", "property": "lattice thermal conductivity", "of": {"temperature_K": 600}, "method": {"name": "the phonons' Boltzmann equation with three-phonon, four-phonon and isotope scattering, and wave-like tunnelling between branches, on forces from r²SCAN", "program": "The DFT code, phono3py 4.13 and FourPhonon 1.3, with our own scripts for the force constants"}, "notes": ["The crystal is taken as perfectly ordered, and any mixing of its elements on one kind of site, as in a solid solution, would usually lower the conductivity, and greatly if their masses differ widely.", "The conductivity is a mean over directions, for the perfect lattice as it is at 0 K, whether or not that survives to this temperature.", "The force constants were fitted to the forces in 86 randomly displaced supercells, with Born charges found by perturbation theory with r²SCAN.", "The strongest bonds set the cubic forces' share, which says little of a loosely held atom.", "The carriers' medians are weighted by the heat that each mode carries, and that of the free path needn't be the product of the other two. These medians follow whichever modes still carry the heat, so more scattering can raise them.", "Branches are counted from the lowest at each wavevector.", "The phonons' mesh has 1,014 wavevectors, and a listed mode's share of the heat is that of all its equivalent wavevectors together. The modes nearest Γ also stand for the longer waves that the mesh misses, so their shares, and those of the lowest frequencies, depend on the mesh.", "Tunnelling between branches is in the conductivity, and is left out of the shares of the heat and of the medians.", "Hydrogen's zero-point motion is large, and its effect on the force constants is left out. In our test, r²SCAN gave LiH 1.5 times its measured conductivity, and NaH 3 times a pressed pellet's.", "Ac is taken as one isotope, and the defects that radioactive decay leaves in a real crystal, which lower its conductivity, are left out.", "Wavevectors q are in the reciprocal axes of the conventional cell.", "The vibrations are calculated without spin–orbit coupling, which can shift them with such heavy atoms.", "The remaining notes are on the crystal's structure and ground state.", "The gap in r²SCAN is typically 20 to 30% too narrow, by our tests."], "caution": "Some of these results are doubtful; see the notes after them.", "values": {"conductivity_W_per_m_K": 3.4, "conductivity_by_axis_W_per_m_K": {"a": 4.0, "b": 4.0, "c": 2.2}, "isotopically_pure_conductivity_W_per_m_K": 3.4, "conductivity_in_100_nm_grains_W_per_m_K": 2.5, "conductivity_by_axis_within_one_100_nm_grain_W_per_m_K": {"a": 3.1, "b": 3.1, "c": 1.4}, "frequency_below_which_heat_is_carried_in_100_nm_grains_cm-1": {"50%": 66, "90%": 125}, "percent_of_heat_by_the_lowest_three_branches_in_100_nm_grains": 55, "lattice_thermal_diffusivity_mm2_per_s": 1.8, "isochoric_heat_capacity_MJ_per_m3_K": 1.89, "heat_carriers": {"median_free_path_nm": 23, "median_speed_km_per_s": 2.2, "median_lifetime_ps": 9.8, "percent_of_heat_capacity_that_carries_half_the_heat": 1.5}, "frequency_below_which_heat_is_carried_cm-1": {"50%": 57, "90%": 113}, "percent_of_heat_by_frequency_cm-1": {"0 to 20": 8, "20 to 40": 28, "40 to 60": 17, "60 to 80": 22, "80 to 100": 10, "100 to 120": 5, "120 to 140": 4, "140 to 160": 0, "over 160": 5}, "percent_of_heat_by_branch": {"1": 26, "2": 16, "3": 22, "4": 6, "5": 14, "6": 3, "7 to 27": 13}, "modes_that_carry_the_most_heat": [{"branch": 3, "at": "q = (0, 0, 1/3)", "equivalent_wavevectors": 2, "frequency_cm-1": 20, "speed_km_per_s": 3.5, "lifetime_ps": 130, "percent_of_heat": 4.1}, {"branch": 3, "at": "q = (1/13, 0, 0)", "equivalent_wavevectors": 4, "frequency_cm-1": 28, "speed_km_per_s": 4.5, "lifetime_ps": 34, "percent_of_heat": 4.0}, {"branch": 3, "at": "q = (1/13, 0, 1/3)", "equivalent_wavevectors": 8, "frequency_cm-1": 35, "speed_km_per_s": 4.1, "lifetime_ps": 22, "percent_of_heat": 3.6}, {"branch": 1, "at": "q = (1/13, 0, 1/3)", "equivalent_wavevectors": 8, "frequency_cm-1": 19, "speed_km_per_s": 2.2, "lifetime_ps": 72, "percent_of_heat": 3.4}, {"branch": 5, "at": "q = (2/13, 1/13, 2/3)", "equivalent_wavevectors": 16, "frequency_cm-1": 75, "speed_km_per_s": 3.4, "lifetime_ps": 14, "percent_of_heat": 2.1}, {"branch": 1, "at": "q = (1/13, 0, 0)", "equivalent_wavevectors": 4, "frequency_cm-1": 16, "speed_km_per_s": 2.6, "lifetime_ps": 51, "percent_of_heat": 1.9}, {"branch": 2, "at": "q = (1/13, 1/13, 1/3)", "equivalent_wavevectors": 8, "frequency_cm-1": 27, "speed_km_per_s": 2.6, "lifetime_ps": 27, "percent_of_heat": 1.5}, {"branch": 1, "at": "q = (2/13, 1/13, 1/3)", "equivalent_wavevectors": 16, "frequency_cm-1": 35, "speed_km_per_s": 2.2, "lifetime_ps": 20, "percent_of_heat": 1.4}], "heat_capacity_weighted_anharmonic_linewidth_percent_of_frequency": 7.2, "cubic_forces_at_classical_thermal_displacements_percent_of_harmonic": 24, "four_phonon_percent_of_heat_carrying_phonons_scattering": 10, "tunnelling_percent_of_conductivity": 7}, "structure": {"cell": {"a": 4.202, "c": 19.559}, "sites": [["Sr", "2a", 0, 0, 0], ["Ac", "4e", 0, 0, 0.3465], ["H", "8g", 0, 0.5, 0.0714], ["S", "4e", 0, 0, 0.1904]], "relaxed_in": "r²SCAN", "starting_structure": "a calculated one, made by putting other elements into a structure from the Materials Project or the Crystallography Open Database and relaxing it with the learned potential PET-OMat"}, "ground_state": {"method": "r²SCAN", "program": "dft", "energy_above_hull_meV_per_atom": 50, "magnetic_order": "none"}, "notes_on_the_results": {"notes": ["The conductivity would be 12% higher without four-phonon scattering, and unchanged in the relaxation-time approximation.", "Our own correction for the longest sound waves, which phono3py's mesh samples poorly, gives 10% of the conductivity.", "The grains' walls are taken to scatter every phonon. The conductivity in grains includes 0.24 W/(m K) of tunnelling, which was calculated again with the walls' scattering added to the modes' widths. The values by axis within one grain include tunnelling.", "Tunnelling isn't calculated again for the mean values without four-phonon scattering and with one isotope of each element, but is held at 0.24 W/(m K).", "By the fitted force constants, the lowest optical mode at Γ is 58 cm⁻¹, moving the atoms mostly perpendicular to c, with 95% of its kinetic energy on Ac; and the lowest mode of the waves that double the cell, at the zone-boundary point q = (0, 0, 1), is 38 cm⁻¹, moving the atoms mostly perpendicular to c, with 88% of its kinetic energy on Ac and 12% on S. Under 40 cm⁻¹ the fit can be off by tens of cm⁻¹, and can hide a weak instability. A mode can be low because its atoms are heavy, so these shares needn't show which atom is held most loosely.", "At 600 K its phonons are strongly damped. Heat then also shifts their frequencies, which is left out, and can change the value by a third or more.", "A separate calculation of its harmonic spectrum, by frozen waves, found no imaginary mode at its own wavevectors."], "on_the_method": {"known_error": "In our test of r²SCAN near 300 K on 7 crystals with such strongly damped phonons, it was typically a factor of 1.4 from the measured value, and mostly too low. None of those was a metal or a magnet, or held hydrogen."}}, "run_times": {"this_property": ["Drawing of randomly displaced supercells: 1 s on 4 vCPUs (AMD EPYC).", "r²SCAN single point, 58 runs: from 10 s (36 atoms, 12 k-points) to 2.3 min (45 atoms, 3×3×3 k-mesh) on 16 vCPUs (Intel Xeon), summing to 25 min.", "r²SCAN single point, 32 runs: from 27 s (27 atoms, 12 k-points) to 80 s (36 atoms, 8 k-points) on 4 vCPUs (Intel Xeon), summing to 30 min.", "r²SCAN DFPT permittivity and Born charges with their ground state (9 atoms, 100 k-points, 240-point k-mesh for the field's response in a reduced basis, 576-point k-mesh for the sum of the electric susceptibility): 2.0 min on 16 vCPUs (Intel Xeon).", "phono3py and FourPhonon, phonon Boltzmann transport with three-phonon scattering and randomly sampled four-phonon processes, after a fit of force constants to given forces (9 atoms, 1,014 three-phonon q-points): 3.2 min on 16 vCPUs (AMD EPYC).", "Together these used 10 vCPU-hours."]}}